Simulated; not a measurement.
{"formula": "Ba2Au2Zn15", "space_group": "R-3m", "property": "electric field gradients and quadrupole couplings", "method": {"name": "r²SCAN", "program": "dft", "known_error": "These runs use's own PAW data, which differ from the ground state's."}, "notes": ["The gradients are for atoms at rest. Vzz is the tensor's principal value of largest size. A coupling is the size of eQVzz/h, for the isotope's tabulated quadrupole moment Q (Stone, IAEA, INDC(NDS)-0833, 2021). A site's number counts its element's sites in the structure's order.", "Spin–orbit coupling is left out, which can move the gradients at and beside Au. In our tests it moved some heavy elements' by next to nothing, and Bi's in Bi₂Se₃ by over half."], "caution": "Some of these results are doubtful; see the notes after them.", "values": {"sites": {"Ba": {"Vzz_1e21_V_per_m2": null}, "Au": {"Vzz_1e21_V_per_m2": 10.3, "asymmetry": 0.0, "Vzz_axis": "along c (towards a neighbouring Au)", "isotope": "197Au", "quadrupole_coupling_size_MHz": 137, "highest_NQR_line_MHz": 68.4}, "Zn1": {"Vzz_1e21_V_per_m2": 2.28, "asymmetry": 0.45, "isotope": "67Zn", "quadrupole_coupling_size_MHz": 6.72, "highest_NQR_line_MHz": 1.94}, "Zn2": {"Vzz_1e21_V_per_m2": -3.21, "asymmetry": 0.99, "isotope": "67Zn", "quadrupole_coupling_size_MHz": 9.48, "highest_NQR_line_MHz": 2.51}, "Zn3": {"Vzz_1e21_V_per_m2": 1.09, "asymmetry": 0.58, "isotope": "67Zn", "quadrupole_coupling_size_MHz": 3.23, "highest_NQR_line_MHz": 0.916}}}, "structure": {"cell": {"a": 9.297, "c": 13.538}, "sites": [["Ba", "6c", 0, 0, 0.3446], ["Au", "6c", 0, 0, 0.1089], ["Zn", "9d", 0.5, 0, 0.5], ["Zn", "18f", 0.2814, 0, 0], ["Zn", "18h", 0.1651, 0.8349, 0.1742]], "relaxed_in": "r²SCAN", "starting_structure": "a calculated one from the Alexandria database"}, "ground_state": {"method": "r²SCAN", "program": "dft", "energy_above_hull_meV_per_atom": 101, "magnetic_order": "none"}, "notes_on_the_results": {"notes": ["In 10²¹ V/m², Vzz comes out as +0.04 (asymmetry 0.00) at Ba. That isn't given as a value, since it changes much with the k-points.", "At Au, a coarser mesh of k-points changes the gradient by 7%.", "By Löwdin's projections in the DFT code, Au's d orbitals hold 9.77 electrons, and dxy + dx²−y² − (dxz + dyz)/2 − dz² is −0.01, with z along the axis of Vzz. These counts move charge from anions to cations, so they compare only between sites with like neighbours, and to about 0.03 electron. A positive imbalance makes Vzz more positive, but uneven p orbitals, which aren't counted, often outweigh it.", "The gradient at Au is less sure than the known error says. Those of linear gold(I) were 11 to 38% too small, and those of square-planar gold(III) up to 1.9 mm/s off, most of all where the measured one is near zero.", "At Zn1, Zn2 and Zn3, a coarser mesh of k-points may change the gradient by up to a quarter, or by 0.04 × 10²¹ V/m² where it is small.", "Where the asymmetry is near 1, Vzz's sign and axis say little."]}, "run_times": {"this_property": ["r²SCAN single point with electric field gradients (19 atoms, 9×9×9 k-mesh): 2.5 min on 4 vCPUs (Intel Xeon).", "r²SCAN single point with electric field gradients on a coarser k-mesh as a check (19 atoms, 7×7×7 k-mesh): 71 s on 4 vCPUs (Intel Xeon).", "r²SCAN single point (19 atoms, 7×7×7 k-mesh): 14 s on 16 vCPUs (AMD EPYC).", "Together these used 18 vCPU-minutes."]}}